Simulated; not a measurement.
{"subject": "Segregation of S in place of Si to the (112)[1-10] symmetric tilt boundary of MoSi2 (C11b)", "series": ["Guests in place of Si at the (112)[1-10] symmetric tilt boundary of MoSi2 (C11b), in which the guest changes", "S in place of Si at the grain boundaries of MoSi2 (C11b), in which the boundary changes"], "method": "Plane-wave PAW r²SCAN, at a cutoff of 450 eV, with no spin–orbit coupling, zero-point energy or entropy. The periodic cell has 168 sites and one guest for every 0.82 nm² of the boundary, 9.1 Å from its images. Its size is fixed, and its second boundary, whose atoms are held, is 14.1 Å away. The learned potential PET-MAD proposed forms at the boundary from 36 starts. r²SCAN relaxed 6 of those forms, mostly the likeliest to be lowest. The perfect crystal, in a cell of 81 sites, was searched likewise. Throughout, the perfect crystal included, the guest replaces one Si atom. It may prefer another sort of site, which isn't compared here. A guest beside a vacancy wasn't tried, and a large one may lie lower there. Relaxations ran to 0.015 eV/Å, looser than the program's default, on 5 k-points with a Gaussian smearing of 0.25 eV. Each energy is a single point on 24 k-points, at a smearing of 0.15 eV, with a search for lower electronic states, extrapolated to no smearing. In those the program solves a few k-points and interpolates to the rest, which isn't its default, and the search's trials take a coarser mesh. The other cells' meshes are about as dense. The other methods are such single points on r²SCAN's lowest structures, scaled to their own volume of MoSi2: PBEsol (300 eV, lengths × 0.9978) and RPBE (300 eV, lengths × 1.0101). Neighbours are an element's atoms up to 1.25 times as far as its nearest. A segregation energy is a form's energy less that of the guest's lowest form in the perfect crystal, so a negative one means that the boundary binds it. Whether the guest would dissolve or precipitate isn't tested.", "known_errors": "In our tests on 6 cases in conducting compounds, twice the area moved the lowest segregation energy by 0.03 eV on average (3% of the mean size, and at most 0.05 eV), and the change in the work of separation by 0.02 eV on average (2% of the mean size, and at most 0.03 eV). Harder searches on other potentials found a form over 0.05 eV lower, in the bulk or at the boundary, in 1 of 20 random cases, and on the faces in 1 of 20. The wider cells were of NiAl, RuAl and TiN, the searches were in those, ZrN and TaN, and neither had a silicide or an antisite. In MoSi2 and WSi2 a defect's energy can converge slowly with the cell's size. So a weak binding's sign may differ at a lower coverage. For Si sites at this twin the two cells' errors mostly cancel, so the perfect crystal's usual cell is kept. ", "lab_check": "Too few measurements could be compared to pass or fail our segregation energies in conducting compounds. Against the only one, a loosely measured free energy in NiAl, r²SCAN bound the guest too strongly, by 438% of the measured size.", "clean_boundary": {"method": "r²SCAN", "crystal": "C11b", "disorientation_deg": 60.05, "energy_J_m2": 1.623, "excess_volume_A": 0.39, "work_of_separation_J_m2": 3.45, "roomiest_hole_radius_A": 2.3, "roomiest_hole_radius_in_the_bulk_A": 1.73, "repeat_in_coincidence_cells": 1, "found_by": "A search of 1,605 trials on interatomic potentials, ranked by the learned PET-MAD, varied the grains' slide, the boundary's number of atoms and its repeat, at the crystal's composition. r²SCAN relaxed the lowest candidates, and this is the lowest of those that ended soundly, or the simplest that ties with it."}, "in_the_perfect_crystal": [{"form": "in place of Si", "r²SCAN": {"site_without_the_guest": {"neighbours": "9 Si at a mean 2.88 Å and 5 Mo at a mean 2.60 Å", "Voronoi_volume_A3": 13.4}, "guest_to_neighbours_A": {"Mo": [2.54, 2.54, 2.54, 2.54, 2.64], "Si": [2.62, 2.72, 2.72, 2.72, 2.72, 3.22, 3.22, 3.22, 3.22]}, "guest_Voronoi_volume_A3": 13.6, "largest_move_of_the_host_A": 0.09, "guest_Bader_charge_e": -0.89}}], "at_the_boundary": [{"form": "in place of Si, 1.1 Å from the plane", "such_places_per_nm2": 9.78, "r²SCAN": {"site_without_the_guest": {"neighbours": "4 Si at a mean 2.48 Å and 4 Mo at a mean 2.62 Å", "Voronoi_volume_A3": 13.9}, "guest_off_that_site_A": 0.32, "guest_to_neighbours_A": {"Si": [2.12, 2.48, 2.61], "Mo": [2.47, 2.47, 2.57]}, "guest_Voronoi_volume_A3": 14.3, "largest_move_of_the_host_A": 0.25, "guest_Bader_charge_e": -1.28, "segregation_energy_eV": -1.11}}, {"form": "in place of Si, 1.3 Å from the plane (the roomiest site)", "such_places_per_nm2": 9.78, "r²SCAN": {"site_without_the_guest": {"neighbours": "5 Si at a mean 2.65 Å and 5 Mo at a mean 2.66 Å", "Voronoi_volume_A3": 14.5}, "guest_to_neighbours_A": {"Mo": [2.55, 2.57, 2.57, 2.68, 2.71], "Si": [2.62, 2.76, 2.76, 2.84, 2.85]}, "guest_Voronoi_volume_A3": 15.1, "largest_move_of_the_host_A": 0.13, "guest_Bader_charge_e": -0.9, "segregation_energy_eV": -0.5}}, {"form": "in place of Si, 2.8 Å from the plane", "such_places_per_nm2": 9.78, "r²SCAN": {"site_without_the_guest": {"neighbours": "9 Si at a mean 2.86 Å and 5 Mo at a mean 2.64 Å", "Voronoi_volume_A3": 13.7}, "guest_to_neighbours_A": {"Mo": [2.48, 2.52, 2.52, 2.63, 2.84], "Si": [2.66, 2.67, 2.74, 2.74, 2.92, 3.08, 3.08, 3.18, 3.18]}, "guest_Voronoi_volume_A3": 13.9, "largest_move_of_the_host_A": 0.12, "guest_Bader_charge_e": -0.87, "segregation_energy_eV": -0.4}}, {"form": "in place of Si, 3.6 Å from the plane (the tightest site)", "such_places_per_nm2": 9.78, "r²SCAN": {"site_without_the_guest": {"neighbours": "5 Si at a mean 2.57 Å and 5 Mo at a mean 2.60 Å", "Voronoi_volume_A3": 13.0}, "guest_to_neighbours_A": {"Mo": [2.48, 2.52, 2.52, 2.57, 2.64], "Si": [2.49, 2.59, 2.66, 2.74, 2.74]}, "guest_Voronoi_volume_A3": 13.1, "largest_move_of_the_host_A": 0.1, "guest_Bader_charge_e": -0.92, "segregation_energy_eV": -0.14}}], "lowest_form": {"segregation_energy_eV": {"r²SCAN": -1.11, "PBEsol": -0.95, "RPBE": -0.96}, "agreement": "The methods agree on the sign. In r²SCAN, PBEsol and RPBE the boundary binds the guest. They span 0.16 eV, or 14% of the largest."}, "cohesion": {"method": "The cell is parted at the weakest cut that was found for the clean boundary (others may be as weak) by 13 Å of vacuum, with a dipole correction, and relaxed. The change in the work of separation is the guest's energy on the faces less that in its lowest form at the boundary (Rice and Wang's measure), so a positive one strengthens it and a negative one embrittles it. This is ideal brittle parting, with no plasticity, and it matters only as far as the guest gathers there. r²SCAN relaxed 2 of the potential's forms on the faces.", "lab_check": "Too few measurements could be compared to pass or fail our changes to cohesion in conducting compounds. r²SCAN had the right sign for 0 of 2 guests that mechanical tests find to strengthen NiAl's boundaries, or for 2 of 2 with the guest left where the cut finds it. No other compound was checked.", "with_the_guest_in_its_lowest_form_on_or_just_under_either_face": {"form": "in place of Si, 0.5 Å beyond the outermost plane of a face that ends in Si", "r²SCAN": {"site_without_the_guest": {"neighbours": "1 Si at a mean 2.34 Å and 3 Mo at a mean 2.57 Å"}, "guest_off_that_site_A": 0.99, "guest_to_neighbours_A": {"Si": [2.22], "Mo": [2.53, 2.53]}, "largest_move_of_the_host_A": 0.12, "guest_Bader_charge_e": -1.07, "change_in_work_function_eV": 0.01, "segregation_energy_eV": -3.12}, "change_in_work_of_separation_eV_per_guest": {"r²SCAN": -2.02, "PBEsol": -1.72, "RPBE": -1.95}, "at_this_coverage": {"r²SCAN": {"J_m2": -0.4, "percent_of_the_clean_work": -11.5}}, "agreement": "The methods agree on the sign. In r²SCAN, PBEsol and RPBE it lowers the work of separation of the boundary. They span 0.30 eV, or 15% of the largest."}, "with_the_guest_left_where_that_cut_finds_it": "the same form"}, "structure": {"about": "The lowest form at the boundary, relaxed in r²SCAN, in Å, from the guest outwards. The boundary is normal to z.", "cell": [[9.056, 0.0, 0.0], [4.528, 9.035, 0.0], [0.0, 0.0, 28.2]], "atoms": "S 0.00 0.00 0.00; Si -0.52 -0.01 2.05; Mo -0.25 -2.15 -1.18; Mo 2.05 -1.05 0.89; Si 2.10 1.26 -0.40; Mo -0.25 2.26 -1.20; Si -0.26 0.02 -2.60; Si -2.60 1.24 -0.37; Si 2.05 -1.11 -1.82; Mo -2.69 -1.08 1.05; Si -2.52 -1.09 -1.75; Si 1.96 1.23 2.34; Si -2.60 1.25 2.31; Si 2.02 -3.28 -0.37; Mo 2.01 1.16 -3.10; Mo -0.30 -2.22 3.17; Mo -0.31 2.28 3.17; Mo 1.98 3.45 0.96; Si -2.54 -3.25 -0.34; Mo -2.51 1.16 -3.10; Si 4.24 -0.05 -0.16; Si 1.95 -1.10 3.71; Si 2.00 3.44 -1.76; Si -0.26 -2.24 -3.75; Si -0.25 2.28 -3.75; Mo -2.55 3.47 0.97; Si 1.96 -3.26 2.31; Si -0.27 4.46 -0.15; Si -0.29 0.02 4.52; Si -2.50 3.42 -1.76; Si -2.59 -1.10 3.73; Si 4.22 -0.05 2.12; Si -2.58 -3.29 2.33; Si -0.30 4.48 2.11; Mo 2.00 -3.35 -3.11; Si 2.00 -1.08 -4.44; Si 4.28 0.03 -2.58; Mo 4.28 2.31 -1.23; Mo -0.26 0.03 -5.11; Si -0.25 -4.49 -2.57; Si -2.52 -1.08 -4.43; Mo -2.51 -3.35 -3.10; Si 1.96 3.42 3.72; Mo -4.78 -2.25 -1.23; Mo 1.96 1.16 5.06; Si -2.57 3.42 3.72; Mo 4.22 2.29 3.18; Mo -2.57 1.16 5.07; Si 2.01 3.43 -4.43; Si 4.27 2.29 -3.77; Si -0.30 -2.24 5.71; Si -2.52 3.43 -4.43; Si -0.31 2.28 5.71; Si 2.00 1.15 -5.73; Si 4.22 0.02 4.54; Si 4.25 4.52 -0.15; Mo -4.84 -2.24 3.18; Si -2.52 1.15 -5.73; Si -0.30 -4.49 4.53; Mo 1.96 -3.36 5.07; Si -4.78 -2.24 -3.77; Si 4.24 4.49 2.11; Mo -2.57 -3.36 5.06; Mo 4.27 0.03 -5.10; Si 1.96 -1.09 6.38; Si -0.26 -2.22 -6.42; Mo -0.26 -4.49 -5.10; Si -0.26 2.30 -6.42; Si 2.00 -3.37 -5.73; Si -2.56 -1.09 6.39; Si -4.78 -4.50 -2.57; Mo -0.30 0.03 7.06; Si -2.52 -3.37 -5.72; Mo 2.00 -1.10 -7.03; Si 4.23 2.28 5.72; Si 1.96 3.43 6.39; Mo -2.53 -1.10 -7.03; Si -2.56 3.43 6.39; Si -0.27 0.01 -7.71; Si -4.83 -2.24 5.72; Si -4.83 -4.50 4.53; Si 1.97 1.14 7.68; Si 4.27 2.30 -6.42; Mo 2.00 3.42 -7.03; Si -2.56 1.15 7.68; Mo -2.53 3.42 -7.03; Mo 4.23 0.03 7.06; Mo -4.79 -4.49 -5.10; Si -4.79 -2.22 -6.42; Mo -0.30 -4.49 7.06; Si 1.97 -3.37 7.68; Si -0.30 -2.22 8.37; Si -0.30 2.29 8.37; Si 2.00 1.16 -8.38; Si -2.56 -3.37 7.68; Si 4.26 0.01 -7.71; Si -2.53 1.16 -8.38; Si -0.27 -4.50 -7.71; Si 2.00 -3.35 -8.38; Mo 1.97 -1.10 8.99; Mo -0.27 -2.23 -9.03; Mo -0.27 2.28 -9.03; Si -2.53 -3.35 -8.38; Mo -2.56 -1.10 8.99; Si 4.23 2.29 8.37; Mo -4.82 -4.49 7.06; Si -0.29 0.01 9.66; Mo 1.97 3.42 8.99; Si 1.99 -1.10 -9.57; Si -4.82 -2.22 8.37; Mo -2.56 3.42 8.99; Si -2.53 -1.10 -9.57; Si -4.79 -4.50 -7.71; Mo 4.26 2.28 -9.03; Si 1.99 3.42 -9.57; Si -0.27 0.02 -10.38; Mo -4.80 -2.23 -9.03; Si -2.53 3.42 -9.57; Si 4.24 0.01 9.66; Si 1.97 1.16 10.33; Si -0.29 -4.50 9.66; Si -2.55 1.16 10.33; Si 1.97 -3.35 10.33; Mo 1.99 1.15 -10.92; Si -2.55 -3.35 10.33; Mo -0.29 -2.24 10.98; Si 4.26 0.02 -10.38; Mo -0.29 2.28 10.98; Mo -2.54 1.15 -10.92; Si -0.27 -4.50 -10.38; Mo 1.99 -3.36 -10.92; Si -4.82 -4.51 9.66; Mo -2.54 -3.36 -10.92; Si 1.98 -1.10 11.52; Si -2.55 -1.10 11.52; Si -0.28 2.20 -11.78; Mo 4.24 2.28 10.98; Si -0.28 -2.32 -11.78; Si 1.98 3.42 11.52; Si 1.99 -1.04 -11.99; Mo -4.82 -2.24 10.98; Si -2.55 3.42 11.52; Si -4.80 -4.50 -10.38; Si -2.54 -1.04 -11.99; Si -0.29 0.02 12.33; Si 1.99 3.48 -11.99; Si 4.25 2.20 -11.78; Si -2.54 3.48 -11.99; Si -4.81 -2.32 -11.78; Si 4.24 0.02 12.33; Mo 1.98 1.15 12.87; Mo -0.28 -0.02 -13.12; Si -0.29 -4.50 12.33; Mo -2.55 1.15 12.87; Mo 1.98 -3.36 12.87; Mo -2.55 -3.36 12.87; Mo 4.25 -0.02 -13.12; Mo -0.28 4.49 -13.12; Si -0.28 2.20 13.73; Si -0.28 -2.32 13.73; Si -4.81 -4.50 12.33; Si 1.99 -1.04 13.95; Si -2.54 -1.04 13.95; Mo 4.25 4.49 -13.12; Si 1.99 3.48 13.95; Si 4.25 2.20 13.73; Si -2.54 3.48 13.95; Si -4.81 -2.32 13.73"}, "run_times": ["relaxations with the learned potential PET-MAD, which propose the guest's sites, 3 runs (81 to 168 atoms): 52 to 421 s each on 16 vCPUs (AMD EPYC).", "r²SCAN relaxation, 16 runs (81 to 168 atoms): 65 to 803 s each on 8 vCPUs (AMD EPYC).", "r²SCAN single point, with a search for lower electronic states, in the DFT code, 2 runs (81 atoms): 302 to 327 s each on 8 vCPUs (AMD EPYC).", "PBEsol stresses of the perfect crystal, for its lattice, in the DFT code (3 atoms): 20 s on 16 vCPUs (AMD EPYC).", "PBEsol single point, with a search for lower electronic states, in the DFT code, 2 runs (81 atoms): 105 to 132 s each on 8 vCPUs (AMD EPYC).", "RPBE stresses of the perfect crystal, for its lattice, in the DFT code (3 atoms): 19 s on 16 vCPUs (AMD EPYC).", "RPBE single point, with a search for lower electronic states, in the DFT code, 2 runs (81 atoms): 111 to 123 s each on 8 vCPUs (AMD EPYC).", "r²SCAN single point, with a search for lower electronic states, in the DFT code, 6 runs (168 atoms): 39 to 61 s each on one H200.", "PBEsol single point, with a search for lower electronic states, in the DFT code, 4 runs (168 atoms): 23 to 33 s each on one H200.", "RPBE single point, with a search for lower electronic states, in the DFT code, 3 runs (168 atoms): 17 to 28 s each on one H200.", "RPBE single point, with a search for lower electronic states, in the DFT code (168 atoms): 23 s on one H100.", "r²SCAN single point, with a search for lower electronic states, in the DFT code (168 atoms): 58 s on one H100."]}